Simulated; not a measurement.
{"formula": "CsAuF4", "space_group": "Immm", "property": "dielectric response", "method": {"name": "r²SCAN perturbation theory, at 0 K", "program": "dft", "known_error": "In our tests against measurements, in r²SCAN, electronic permittivities under 5, in transition metals' compounds, were typically 10% off (4 crystals), and static ones under 20 were 4% off (85, mostly measured at room temperature)."}, "notes": ["The indices and the reflectance, at normal incidence, hold well below the gap and above the vibrations, and the polarisability is by Clausius and Mossotti's relation. A single permittivity is a mean over directions, and the single index and the reflectance follow from the mean electronic permittivity. The principal indices are listed lowest first, and the birefringence is their spread.", "Tensors have x along a and y in the plane of a and b, and a Born tensor is that of the atom at its site's listed position, with a row for each direction of the field. An element's sites are numbered in the structure's order.", "The listed frequencies are harmonic, at Γ and transverse, with each degenerate set given once. Stability away from Γ wasn't calculated.", "The values leave out spin–orbit coupling.", "The remaining notes are on the crystal's structure and ground state.", "In our tests on compounds of Rh, Ir, Pd, Pt or Au with oxygen or a halogen, the gap in r²SCAN was typically 30 to 50% narrower than HSE06's, which may itself be too wide.", "With spin–orbit coupling a gap in r²SCAN is usually too narrow, so it needn't be nearer the real one than the gap without."], "structure": {"cell": {"a": 5.384, "b": 6.64, "c": 12.676}, "sites": [["Cs", "4i", 0, 0, 0.2162], ["Au", "2b", 0, 0.5, 0.5], ["Au", "2d", 0.5, 0, 0.5], ["F", "4g", 0, 0.2095, 0], ["F", "4j", 0.5, 0, 0.3472], ["F", "8l", 0, 0.2983, 0.3899]], "relaxed_in": "r²SCAN", "starting_structure": "a calculated one from the Materials Project"}, "values": {"static_permittivity": 5.21, "electronic_permittivity": 2.51, "ionic_permittivity": 2.7, "refractive_index": 1.58, "principal_refractive_indices": [1.471, 1.635, 1.64], "birefringence": 0.169, "reflectance_below_the_gap": 0.051, "electronic_polarisability_Å3_per_formula_unit": 9.05, "static_permittivity_tensor": [[5.09, 0, 0], [0, 5.65, 0], [0, 0, 4.87]], "electronic_permittivity_tensor": [[2.16, 0, 0], [0, 2.67, 0], [0, 0, 2.69]], "born_charges_e": [{"site": "Cs", "mean": 1.42, "tensor": [[1.31, 0, 0], [0, 1.31, 0], [0, 0, 1.64]]}, {"site": "Au1", "mean": 2.24, "tensor": [[1.16, 0, 0], [0, 2.73, 0], [0, 0, 2.82]]}, {"site": "Au2", "mean": 2.14, "tensor": [[0.69, 0, 0], [0, 3.16, 0], [0, 0, 2.57]]}, {"site": "F1", "mean": -0.93, "tensor": [[-0.54, 0, 0], [0, -1.75, 0], [0, 0, -0.52]]}, {"site": "F2", "mean": -0.87, "tensor": [[-0.53, 0, 0], [0, -0.52, 0], [0, 0, -1.56]]}, {"site": "F3", "mean": -0.9, "tensor": [[-0.58, 0, 0], [0, -1.0, -0.6], [0, -0.59, -1.13]]}], "infrared_active_frequencies_cm-1": [46, 56, 60, 65, 66, 90, 211, 224, 235, 246, 255, 255, 268, 576, 577, 585, 586], "permittivity_that_each_adds": [0.15, 0.73, 0.66, 0.01, 0.05, 0.55, 0.05, 0.15, 0.01, 0.01, 0.02, 0.0, 0.02, 0.14, 0.06, 0.08, 0.01], "other_optical_frequencies_cm-1": [41, 54, 56, 67, 72, 95, 95, 117, 148, 205, 211, 221, 549, 550, 574, 582], "highest_polar_longitudinal_frequency_cm-1": 627}, "ground_state": {"method": "r²SCAN", "program": "dft", "energy_above_hull_meV_per_atom": 0, "magnetic_order": "none"}, "notes_on_the_results": {"notes": ["Of the 2.70 that the ions add to the mean permittivity, 0.73 comes from the vibration at 56 cm⁻¹ (kinetic energy 61% Cs and 31% Au), 0.66 from that at 60 cm⁻¹ (61% Cs, 28% Au and 11% F) and 0.55 from that at 90 cm⁻¹ (66% Cs and 24% Au). The lowest vibration that adds 0.1 or more is at 46 cm⁻¹ (67% Au and 27% F), and adds 0.15. The polar vibrations' mean frequency, weighted by what each adds and taken over inverse squares, is 68 cm⁻¹.", "The lowest optical vibration's kinetic energy is 85% F and 15% Cs, and the highest one's 82% F and 18% Au.", "The structure's symmetry forbids piezoelectricity."]}, "run_times": {"this_property": ["r²SCAN DFPT Γ-point phonons, permittivity and Born charges with their ground state (12 atoms, 48 k-points, further k-points of its own for the field's response): 26 s on 16 vCPUs (AMD EPYC)."]}}